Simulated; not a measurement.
{"material": "amorphous SiO₂/largely crystalline HfO₂ with an oxide layer of 50% Ce and 50% Yb, at 3.6×10¹⁴ cations/cm²", "family": "thinner and thicker dipole layers between amorphous silica and largely crystalline hafnia", "design": {"dopant": "Ce", "codopant": "Yb", "share": 50, "cations": 4}, "added_cations_1e14_per_cm2": {"Ce": 1.81, "Yb": 1.81}, "method": "Learned potentials made this structure. NEP89 quenched the two films, and PET-MAD relaxed them, and then, with every mass set to 25 u, melted the middle of the stack at 5000 K, held it at 3200 K for 4.5 ps, cooled it to 1400 K in 9 ps and then to 100 K, and relaxed it. r²SCAN in VASP at 420 eV (PAW, Γ point, dipole correction) then relaxed it for up to 12 steps, towards 0.12 eV/Å. Atoms tagged 0 stayed where the potentials put them, and those tagged 2 moved as one body. A threshold shift is the vacuum step of a blank, which is the same stack with a layer of HfO₂, less this stack's. The learned potential is poor for open 4f shells, so it melted Lu in place of Yb, and only the DFT relaxation tells the two apart. There Yb is trivalent, with its 4f electrons held in the core, so their levels are left out of the gap. Our DFT code has no PAW file of Eu, Gd or Yb with 4f in the core, so VASP calculated these cells. The undoped ones are our DFT code's. The blank's layer has as many cations as this one. What HSE06 adds to the blank is taken from a blank with eight. No cell was tested for whether bonds still join the silica to the hafnia.", "check_against_measurements": "At this dose the method failed its check. With La, Al and Y, mean shifts from the blank were 0.165 V off, where predicting no shift gives 0.166, though the three came out in the measured order. From the stack with no layer, which wasn't the check's zero, they were 0.05 V off. The measured values were interpolated or scaled from other doses, and the other elements and quantities are unchecked at this one. No measured shift was compared for Ce. No measured shift was compared for Yb.", "limits": "There is no silicon channel, gate metal or fixed charge, and the layer was put at the interface by hand. The potentials have no explicit long-range electrostatics. PET-MAD's energies favour large dipoles more than r²SCAN's do, so it probably exaggerates differences between layers. The slab's free faces can set its gap. The melt's height is fixed by an assumed volume for each oxide, which the added thickness mostly repeats.", "note": "This is one small glass. Its step scatters from glass to glass by 0.6 to 1.2 V, depending on the layer, so only the mean of many is a prediction. A state's shares are of its weight inside VASP's PAW spheres, and another division would give other shares.", "zero_of_the_shifts": "The blank only adds HfO₂ to HfO₂, which should shift nothing, yet its vacuum step lies 0.21 ± 0.05 V from that of the stack with no layer, for an unknown cause. So the zero of these shifts is unsure by about that much, and those from the blank were mostly more negative than the measured ones.", "threshold_shift_of_all_cells_V": {"mean": -0.228, "standard_error": 0.074, "cells": 122, "mean_from_the_stack_with_no_layer": -0.015}, "r2SCAN": {"vacuum_step_hafnia_less_silica_eV": -0.964, "slab_gap_eV": 0.99, "highest_filled_state_shares": {"O": 0.97, "Si": 0.01, "Hf": 0.0, "Ce": 0.01, "Yb": 0.01}, "lowest_empty_state_shares": {"O": 0.01, "Si": 0.0, "Hf": 0.0, "Ce": 0.99, "Yb": 0.0}, "threshold_shift_V": -0.483, "largest_force_left_eV_per_angstrom": 0.505, "dopants": {"Ce": {"effective_coordination_number": 4.74, "oxygen_bond_angstrom": 2.237, "share_of_its_oxygens_on_Si": 0.73, "share_of_its_oxygens_on_Hf": 0.45}, "Yb": {"effective_coordination_number": 4.93, "oxygen_bond_angstrom": 2.153, "share_of_its_oxygens_on_Si": 0.4, "share_of_its_oxygens_on_Hf": 0.7}}, "Si_O_Si_bridges": 42, "oxygens_on_one_Si": 12, "O_O_bonds": 0}, "structure_from_the_learned_potentials": {"cell_angstrom": [10.5, 10.5, 28.0], "elements": "O Si O O O O Si O O O Si O O Si O O Si Si Si O O Si O O O Si Si O Si O O O Si O O Si Si O O Si O Si O Si O O O O Si Si O O Si O O Si O O Si O O O O O O O Si O O O Si O O O Hf O O O O O Hf O O Hf O O Hf O O O Hf O O O Hf O O O Hf O Hf O O O O O O O O O O O Hf O O Hf Hf Hf O O Hf O O Hf Hf Hf Hf Hf Hf Hf O O O Hf Hf Hf O O O O O O Hf O Ce O O O Yb O Yb O Ce O O", "tags": "01001000101100110111010010110011010010011000100000010010000101110110111111221222111211221221211221211122211212222211212222212122211111112111121211111111111", "positions_angstrom": [[7.891, 5.193, 6.402], [9.216, 1.385, 10.77], [6.822, 0.282, 8.132], [1.609, 0.13, 8.082], [3.806, 9.496, 11.957], [0.536, 1.276, 5.96], [8.693, 3.921, 7.066], [8.406, 7.182, 8.103], [5.964, 0.46, 12.828], [0.491, 7.145, 7.995], [8.717, 5.001, 10.063], [7.876, 1.839, 9.933], [2.058, 3.404, 5.452], [9.74, 7.282, 9.042], [10.001, 6.043, 10.001], [6.676, 8.467, 9.97], [4.563, 2.6, 8.34], [2.564, 8.726, 11.278], [4.489, 5.237, 15.41], [7.343, 5.805, 10.037], [5.439, 8.671, 7.835], [10.146, 9.21, 11.392], [3.94, 5.146, 5.313], [1.858, 6.798, 5.722], [2.337, 5.704, 9.977], [4.308, 0.776, 6.012], [6.276, 6.951, 10.438], [1.221, 9.656, 11.283], [6.03, 9.64, 8.985], [7.02, 7.79, 5.929], [6.59, 5.621, 19.104], [4.039, 3.03, 9.795], [7.302, 1.797, 8.398], [9.803, 8.55, 9.952], [4.41, 7.724, 5.567], [0.564, 7.515, 6.399], [6.253, 5.664, 13.15], [9.622, 7.086, 5.771], [4.414, 2.258, 5.263], [3.089, 2.515, 10.975], [10.04, 8.503, 15.442], [1.221, 1.483, 8.884], [6.127, 2.892, 8.438], [3.434, 6.524, 6.049], [6.336, 4.077, 12.766], [3.928, 3.719, 7.386], [5.436, 10.142, 5.654], [4.317, 1.161, 7.603], [8.194, 6.815, 6.523], [3.628, 3.622, 5.797], [8.135, 2.38, 7.114], [2.11, 1.509, 10.215], [0.884, 2.815, 6.381], [3.536, 6.479, 7.659], [10.228, 1.437, 9.468], [1.424, 10.497, 6.46], [8.848, 4.271, 8.627], [2.868, 0.084, 5.724], [5.616, 8.594, 6.218], [9.576, 2.142, 12.113], [0.703, 9.109, 6.142], [6.209, 6.849, 12.043], [4.024, 1.63, 11.963], [5.236, 0.06, 10.101], [10.112, 3.799, 6.293], [2.344, 3.621, 11.864], [3.396, 6.701, 9.257], [1.507, 2.741, 7.897], [4.881, 6.461, 9.828], [10.056, 8.277, 12.719], [4.856, 0.205, 11.698], [5.686, 4.136, 15.645], [2.882, 6.108, 19.091], [6.522, 0.614, 19.132], [10.032, 0.546, 21.208], [8.284, 9.93, 20.921], [1.411, 3.605, 17.44], [6.532, 9.608, 22.732], [8.283, 7.206, 20.729], [8.279, 1.957, 20.721], [7.815, 3.808, 16.327], [2.367, 9.104, 14.866], [1.184, 0.866, 16.761], [4.781, 8.46, 22.31], [10.087, 5.932, 19.133], [8.484, 0.187, 17.105], [1.28, 8.462, 22.313], [1.28, 4.684, 20.923], [2.151, 7.482, 12.275], [4.781, 9.931, 20.918], [8.28, 3.208, 22.307], [8.132, 5.958, 16.707], [8.282, 4.681, 20.921], [2.946, 8.201, 9.782], [8.378, 7.244, 15.185], [3.032, 1.915, 22.677], [3.036, 7.166, 22.686], [3.032, 4.559, 15.176], [6.531, 5.795, 21.212], [4.292, 3.622, 18.276], [2.908, 10.432, 16.206], [9.112, 3.174, 17.738], [4.779, 4.683, 20.922], [6.528, 7.167, 22.68], [6.53, 1.916, 22.675], [4.518, 6.241, 16.683], [1.039, 6.382, 16.627], [4.777, 7.208, 20.726], [2.975, 1.131, 18.962], [4.779, 1.957, 20.721], [10.028, 1.914, 22.68], [1.28, 9.932, 20.92], [3.031, 0.546, 21.206], [1.278, 7.21, 20.731], [9.659, 4.049, 15.168], [8.265, 1.618, 18.549], [8.282, 8.46, 22.312], [1.04, 7.872, 14.076], [3.03, 9.608, 22.733], [1.278, 1.959, 20.723], [4.78, 3.208, 22.307], [10.033, 9.606, 22.736], [10.028, 7.164, 22.689], [1.083, 4.648, 15.787], [10.03, 5.798, 21.215], [4.671, 5.493, 18.476], [1.279, 3.21, 22.309], [6.533, 0.544, 21.205], [3.03, 5.798, 21.214], [10.328, 9.744, 17.144], [7.022, 8.473, 15.411], [0.809, 5.887, 13.909], [6.941, 8.232, 18.392], [8.226, 6.836, 18.632], [1.149, 7.13, 18.484], [4.914, 1.771, 18.516], [6.53, 4.356, 22.735], [6.673, 2.524, 17.552], [7.465, 2.484, 14.802], [1.7, 8.959, 17.649], [3.773, 1.321, 15.033], [10.03, 4.355, 22.737], [1.26, 2.019, 18.507], [3.029, 4.356, 22.737], [1.184, 5.374, 11.693], [9.061, 10.373, 11.346], [4.956, 6.019, 14.056], [4.666, 0.128, 17.206], [8.615, 3.545, 13.288], [7.721, 5.853, 13.9], [6.585, 9.668, 17.087], [10.167, 0.76, 18.999], [5.373, 2.255, 14.064], [9.772, 8.257, 18.283], [9.184, 4.486, 11.483]]}, "structure_after_r2SCAN": {"cell_angstrom": [10.5, 10.5, 28.0], "elements": "O Si O O O O Si O O O Si O O Si O O Si Si Si O O Si O O O Si Si O Si O O O Si O O Si Si O O Si O Si O Si O O O O Si Si O O Si O O Si O O Si O O O O O O O Si O O O Si O O O Hf O O O O O Hf O O Hf O O Hf O O O Hf O O O Hf O O O Hf O Hf O O O O O O O O O O O Hf O O Hf Hf Hf O O Hf O O Hf Hf Hf Hf Hf Hf Hf O O O Hf Hf Hf O O O O O O Hf O Ce O O O Yb O Yb O Ce O O", "tags": "01001000101100110111010010110011010010011000100000010010000101110110111111221222111211221221211221211122211212222211212222212122211111112111121211111111111", "positions_angstrom": [[7.891, 5.193, 6.402], [9.308, 1.466, 10.652], [6.822, 0.282, 8.132], [1.609, 0.13, 8.082], [3.737, 9.197, 11.807], [0.536, 1.276, 5.96], [8.693, 3.921, 7.066], [8.406, 7.182, 8.103], [5.78, 0.119, 12.839], [0.491, 7.145, 7.995], [8.467, 5.044, 9.99], [7.89, 1.852, 9.929], [2.058, 3.404, 5.452], [9.74, 7.282, 9.042], [9.804, 6.07, 10.072], [6.55, 8.418, 10.027], [4.563, 2.6, 8.34], [2.4, 8.529, 11.206], [4.306, 4.765, 15.289], [7.09, 5.799, 9.75], [5.439, 8.671, 7.835], [10.101, 9.244, 11.359], [3.94, 5.146, 5.313], [1.858, 6.798, 5.722], [2.168, 5.491, 9.837], [4.308, 0.776, 6.012], [6.113, 6.88, 10.437], [1.195, 9.616, 11.32], [6.03, 9.64, 8.985], [7.02, 7.79, 5.929], [6.182, 4.777, 18.995], [4.032, 2.899, 9.817], [7.302, 1.797, 8.398], [9.763, 8.607, 9.902], [4.41, 7.724, 5.567], [0.564, 7.515, 6.399], [6.137, 5.305, 13.066], [9.622, 7.086, 5.771], [4.414, 2.258, 5.263], [3.09, 2.426, 11.018], [9.842, 7.901, 15.295], [1.221, 1.483, 8.884], [6.127, 2.892, 8.438], [3.434, 6.524, 6.049], [6.112, 3.717, 12.666], [3.928, 3.719, 7.386], [5.436, 10.142, 5.654], [4.317, 1.161, 7.603], [8.194, 6.815, 6.523], [3.628, 3.622, 5.797], [8.135, 2.38, 7.114], [1.958, 1.584, 10.28], [0.884, 2.815, 6.381], [3.536, 6.479, 7.659], [10.183, 1.377, 9.29], [1.424, 10.497, 6.46], [8.848, 4.271, 8.627], [2.868, 0.084, 5.724], [5.616, 8.594, 6.218], [9.897, 2.409, 11.809], [0.703, 9.109, 6.142], [6.2, 6.551, 12.014], [3.896, 1.385, 11.951], [5.165, 0.021, 10.068], [10.112, 3.799, 6.293], [2.466, 3.58, 11.935], [3.218, 6.589, 9.232], [1.507, 2.741, 7.897], [4.63, 6.484, 9.987], [9.915, 8.256, 12.615], [4.727, -0.036, 11.644], [5.441, 3.581, 15.52], [2.425, 5.295, 18.931], [6.088, -0.142, 18.981], [9.593, -0.314, 21.054], [7.845, 9.07, 20.767], [1.115, 2.897, 17.147], [6.093, 8.748, 22.579], [7.844, 6.346, 20.575], [7.84, 1.096, 20.568], [7.67, 3.03, 16.287], [2.114, 8.651, 14.84], [0.647, 0.176, 16.597], [4.342, 7.6, 22.156], [9.639, 5.138, 19.017], [8.03, -0.649, 17.009], [0.841, 7.602, 22.16], [0.841, 3.823, 20.77], [1.916, 7.237, 12.107], [4.342, 9.071, 20.764], [7.842, 2.347, 22.154], [7.842, 5.04, 16.713], [7.843, 3.821, 20.767], [2.628, 8.054, 9.674], [8.399, 6.401, 15.317], [2.593, 1.055, 22.523], [2.597, 6.306, 22.532], [2.858, 4.091, 14.968], [6.092, 4.935, 21.058], [4.032, 2.939, 18.08], [2.555, 9.996, 16.191], [8.984, 2.218, 17.629], [4.34, 3.823, 20.768], [6.089, 6.307, 22.527], [6.091, 1.055, 22.521], [4.251, 5.674, 16.627], [0.61, 5.634, 16.513], [4.338, 6.347, 20.572], [2.514, 0.531, 18.49], [4.34, 1.096, 20.567], [9.588, 1.054, 22.526], [0.842, 9.072, 20.767], [2.592, -0.314, 21.052], [0.839, 6.349, 20.577], [9.458, 3.556, 15.024], [7.859, 0.758, 18.423], [7.844, 7.599, 22.158], [0.786, 7.558, 13.898], [2.591, 8.748, 22.58], [0.838, 1.099, 20.57], [4.341, 2.347, 22.153], [9.594, 8.746, 22.583], [9.589, 6.304, 22.536], [0.899, 4.015, 15.573], [9.592, 4.937, 21.061], [4.28, 4.813, 18.375], [0.84, 2.35, 22.156], [6.094, -0.316, 21.052], [2.591, 4.938, 21.06], [9.949, 9.01, 17.047], [6.946, 7.503, 15.53], [0.571, 5.54, 13.676], [6.381, 7.4, 18.421], [7.751, 6.053, 18.531], [0.69, 6.347, 18.38], [4.518, 1.067, 18.345], [6.091, 3.496, 22.581], [6.415, 1.8, 17.378], [7.298, 2.01, 14.611], [1.206, 8.214, 17.69], [3.44, 0.906, 15.128], [9.591, 3.495, 22.583], [0.676, 1.381, 18.249], [2.59, 3.496, 22.583], [1.005, 5.047, 11.555], [9.151, 10.528, 11.404], [4.862, 5.637, 14.024], [4.349, -0.604, 17.057], [8.377, 3.264, 13.124], [7.612, 5.335, 13.845], [6.181, 8.774, 17.005], [9.733, -0.113, 18.874], [5.134, 1.831, 14.109], [9.236, 7.346, 17.884], [8.689, 4.474, 11.42]]}, "run_times": ["melt and quench of 2 cells with the learned potential PET-MAD, 64 runs (155 atoms): 1,972 to 4,486 s each on 4 vCPUs (AMD EPYC, Intel Xeon).", "r²SCAN relaxation in VASP, 128 runs (155 atoms): 1,279 to 12,850 s each on 16 vCPUs (AMD EPYC, Intel Xeon).", "HSE06 single point in VASP, 4 runs (155 atoms): 1,274 to 2,523 s each on 16 vCPUs (AMD EPYC, Intel Xeon)."]}